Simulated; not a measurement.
{"formula": "Ti4VNi3", "space_group": "P4/mmm", "property": "magnetic ground state among collinear orders", "method": {"name": "r²SCAN", "program": "dft", "known_error": "On metals of V to Ni other than oxides and halides in our tests, it told rightly whether a magnet has a net moment or is an antiferromagnet in 82 of 96, made strong magnets' net moments 14% too large on average, and gave moments to 13 of 22 that have no magnetic order. Its competing phases and elements may have used any of our builds. Put on one zero, their energies agreed within 0.13 meV per atom in nine of ten, but about one magnetic run in fifty ended in another state."}, "notes": ["The moments are spins alone, and a site's is that within a sphere whose radius is about 0.4 of its atom's shortest bond.", "A label such as Ni1 counts that element's sites, in the structure's order.", "Plain r²SCAN's moments in the antiferromagnetic metals that we tested were about right where the measured ones are large, but 1 to 2 μB too high where those are about 2 μB or less. Plain r²SCAN also gives moments, small or large, to many metals that have no magnetic order."], "caution": "Some of these results are doubtful; see the notes after them.", "values": {"magnetic_order": "antiferromagnetic", "kind_of_order_is_decided_in_this_method": false, "net_moment_μB_per_formula_unit": 0.0, "site_moments_μB": {"V": [1.69, -1.69], "Ni1": [0.59, -0.59], "Ni2": [0.07, -0.07]}, "list_of_orders": [{"order": "the ground state's order (spins opposed in all of the V–V pairs at 3.06 Å and all of the Ni1–Ni1 pairs at 3.06 Å)", "energy_meV_per_magnetic_atom": -21}, {"order": "spins opposed in all of the V–V pairs at 3.06 Å and half of the Ni1–Ni1 pairs at 3.06 Å", "energy_meV_per_magnetic_atom": -13.5}, {"order": "spins opposed in half of the V–V pairs at 3.06 Å and half of the Ni1–Ni1 pairs at 3.06 Å", "energy_meV_per_magnetic_atom": -12.8}, {"order": "parallel spins (1.3 μB on V and 0.4 μB on Ni)", "energy_meV_per_magnetic_atom": 0}]}, "structure": {"cell": {"a": 3.046, "c": 11.996}, "sites": [["Ti", "2g", 0, 0, 0.1357], ["Ti", "2g", 0, 0, 0.3804], ["V", "1c", 0.5, 0.5, 0], ["Ni", "1d", 0.5, 0.5, 0.5], ["Ni", "2h", 0.5, 0.5, 0.26]], "relaxed_in": "r²SCAN", "starting_structure": "a calculated one from the Alexandria database"}, "ground_state": {"method": "r²SCAN", "program": "dft", "energy_above_hull_meV_per_atom": 49}, "notes_on_the_results": {"notes": ["By their coarse meshes of k-points, the list's energies can be several meV off.", "The magnetic order is undecided, since the lowest states are too close to rank with confidence. One of them has a net moment of 0.5 μB per formula unit, and the values are for another. Spins are opposed in all of the Ni1–Ni1 pairs at 3.05 Å and in all of the V–V pairs at 3.05 Å. The spins form alternating (110) layers, 2.2 Å apart.", "This is the lowest state found from 11 collinear starts. The list's distances and energies, per magnetic atom, are from rougher runs with fewer k-points, on the structure relaxed from parallel spins. With the two compared states relaxed and with the full k-points, this state lies 30 meV per magnetic atom below the state whose large V spins are parallel. The list leaves out further states, from −8.4 up. The atoms that count as magnetic here are all of the V and 1/3 of the Ni."]}}